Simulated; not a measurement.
{"formula": "MgTa2O6", "space_group": "P4_2/mnm", "property": "point defect", "of": {"defect": "Ta vacancy"}, "method": {"name": "HSE06 supercell at one k-point, with the atoms held where r²SCAN left them after a search in PBEsol, and corrected for its size, with a higher spin's energy counted from its closed shell's by a second code", "program": "VASP 6.6.1, with our DFT code for the band gap and the permittivities, our DFT code for the energy of a higher spin against its closed shell, and pydefect 0.10.1 for the correction", "known_error": "This sort of defect wasn't checked systematically, but donors' levels deeper than 0.1 eV were 0.3 eV from measured ones on average, and anion vacancies' 0.5 eV; it binds localised holes less deeply than our study in r²SCAN, by up to 2 eV in the widest gaps. None of those checks against measurement had a state whose energy was counted from its closed shell's by a second code, as one is here."}, "notes": ["Charges from +1 to −5 were calculated, in a supercell of 90 atoms whose images lie 10.3 Å apart. There, at one mean-value k-point, away from Γ, VASP relaxed 54 defect structures with PBEsol, and then, with r²SCAN, the best at each charge that the defect held. A relaxation stops, often at its first step in the second functional, once it is predicted to gain under 4 meV more in the first or 8 meV in the second, and that gain is counted. One that runs out of steps may have up to 50 meV left. The size correction (after Kumagai and Oba) uses a static permittivity of 31 to 32 by axis.", "In such a compound of Ta, HSE06's gap may be too wide as well as too narrow, and the levels' depths err with it.", "The remaining notes are on the crystal's structure and ground state.", "A real form can lie above another if it is made at high pressure or temperature. DFT can also misrank two forms, as r²SCAN puts rutile above anatase, and hcp Co above bcc.", "In a wide-gap oxide of Ti, V, Nb, Ta, Mo or W, the gap in r²SCAN is typically 0 to 15% below the measured edge of absorption, by our tests."], "caution": "Some of these results are doubtful; see the notes after them.", "structure": {"cell": {"a": 4.724, "c": 9.191}, "sites": [["Mg", "2a", 0, 0, 0], ["Ta", "4e", 0, 0, 0.3322], ["O", "4f", 0.3106, 0.3106, 0], ["O", "8j", 0.2977, 0.2977, 0.3244]], "relaxed_in": "r²SCAN", "starting_structure": "a measured one from the Crystallography Open Database"}, "values": {"host_band_gap_eV": 4.4, "stable_charges": [1, 0, -5], "further_charges_may_be_stable": true, "transition_levels": [{"charges": "+1/0", "above_valence_band_eV": 0.64, "below_conduction_band_eV": 3.77}, {"charges": "0/-5", "above_valence_band_eV": 1.62, "below_conduction_band_eV": 2.78}]}, "ground_state": {"method": "r²SCAN", "program": "our DFT code", "energy_above_hull_meV_per_atom": 6, "magnetic_order": "none"}, "notes_on_the_results": {"notes": ["VASP then ran HSE06 on eight of the defect's structures and on the perfect cell, with the atoms held. Those are the states that were stable in r²SCAN or might become so, and the hybrid hasn't tested any other charge. The valence-band top is the perfect cell's highest level, moved by r²SCAN's step from its k-point to the true top, and the gap of 4.4 eV is HSE06's by our DFT code. These values leave out spin–orbit coupling, which hardly changes the ground state's gap.", "A hybrid can put a charge's structures and spins in another order than r²SCAN does, and tends to favour bonds between anions. So any other one that r²SCAN had relaxed was to be repeated too, if by r²SCAN's differences of energy it would come within 0.2 eV of being stable in HSE06, or within 0.8 eV where it has more such bonds than r²SCAN's choice. That added one run, at a charge of −1. For the charge of −1, a state with one more such bond and no unpaired electron lies 0.06 eV below the first one that HSE06 ran, and takes its place. r²SCAN had put it 0.13 eV above its own choice.", "As the Fermi level rises through the gap, the defect's charge goes from +1 to 0, then −5. (+1/0) lies 0.64 eV above the valence-band top and 3.77 eV below the conduction-band bottom. (0/−5) lies 1.62 eV above the valence-band top and 2.78 eV below the conduction-band bottom.", "At a charge of −5, its 6 nearest O (at first 1.99 Å away) move about 0.2 Å outwards. At a charge of 0, with one unpaired electron and 82% of the atoms' spin on two O, one O atom nearby moves 1.8 Å, into the empty site, and then has 2 O at 1.34 to 1.39 Å. At a charge of +1, with two unpaired electrons and 79% of the atoms' spin on three O, one O atom nearby moves 2.5 Å, into the empty site, and then has 2 O at 1.34 to 1.38 Å.", "Where a closed shell's last filled and first empty orbitals lay close in energy and were at least partly localised, our DFT code relaxed it in r²SCAN both without spin and as a triplet. For the charge of +1, where they lay 0.30 eV apart, the triplet was then relaxed in VASP too, and there it lies 0.31 eV lower than the closed shell, and so takes its place. Our DFT code then ran HSE06 on both spins, each held at its own structure in r²SCAN. The higher spin's energy is VASP's for the closed shell plus our DFT code's difference, and its atoms' spins are our DFT code's, by Hirshfeld's partition. In HSE06 the triplet at +1 is 0.82 eV lower than the closed shell, and takes its place. No state with opposed spins and no net moment was sought.", "At a charge of 0, HSE06 leaves a force of 1.7 eV/Å, net of any in the perfect cell, on an atom, so that state might gain up to some tenths of an eV by relaxing. With self-interaction taken out, the study in r²SCAN traps a hole 1.58 eV from the valence-band top, at a charge of −4. Methods can differ by half an eV or more on such a carrier, even on one structure.", "At a charge of −3 or above, the vacancy's holes can bond the anions around it in many ways. So further starting structures brought those anions together, or moved one towards the empty site. The most promising new structures, if any, were also relaxed in r²SCAN, and count where it finds them clearly lower. A still lower one isn't ruled out. At a charge of −5 the correction for the cell's size is 2.4 eV. It takes the charge as a point, and hasn't been tested here at so high a charge, so what rests on that state is less sure than usual.", "Each charge's spin was chosen at a k-point that splits degenerate levels, and in PBEsol unless another came close there or a triplet was run as above, so a higher one may be the true one. Only the nearest neighbours are listed, so longer bonds may be left out.", "The study in r²SCAN has these doubts, which the hybrid hasn't tested. With the Fermi level at the conduction-band bottom, Mg on Ta's site and a distant vacancy of Mg together may cost less, so there this vacancy may turn into such a pair.", "Separate calculations, on this crystal or similar ones, suggest that, at a charge of −3, −4 or −5, the vacancy may have a lower structure than this search found, in which an atom of another element has left its own site for the empty one. So the values that this is estimated to change most aren't given, and others may be off by some tenths of an eV. The other values and notes are for the structures that were found, which may persist behind a barrier that wasn't calculated.", "The remaining notes are on the crystal's structure and ground state.", "The crystal lies 6 meV per atom above another structure of this formula, one built by analogy with a form of CdTa₂O₆, in space group Pbcn."]}, "run_times": {"this_property": ["Our DFT code, r²SCAN single point (18 atoms, 75 k-points): 5 s on 4 vCPUs (Intel Xeon 6975P-C).", "Our DFT code, HSE06 single point with band energies (18 atoms, 32 k-points, bands at 1 k-point): 23 s on 16 vCPUs (AMD EPYC).", "Our DFT code, r²SCAN single point with band energies (18 atoms, 108 k-points, bands at 4 k-points): 11 s on 4 vCPUs (AMD EPYC).", "Our DFT code, r²SCAN DFPT Γ-point phonons, permittivity and Born charges with their ground state (18 atoms, 75 k-points, further k-points of its own for the field's response): 22 s on 16 vCPUs (AMD EPYC).", "pydefect, finite-size charge corrections, 78 runs: 2 to 5 s each on 4 vCPUs, summing to 3.0 min.", "Our DFT code, r²SCAN relaxation of a supercell's atoms, to compare its spins, 2 runs (89 atoms, 1 k-point): 3.5 min (3 steps) and 13 min (spin-polarised, 9 steps) on 4 vCPUs (Intel Xeon).", "Our DFT code, HSE06 single point of a supercell, to compare its spins, 2 runs (89 atoms, 1 k-point): 12 min and 33 min (spin-polarised) on 4 vCPUs (Intel Xeon).", "Its runs, timed or not, include those on the perfect crystal, and the semilocal search for the defect's structures."]}}